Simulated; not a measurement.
{"formula": "NaMnFe2(PO4)3", "space_group": "C2/c", "property": "orbital make-up of the electronic states", "method": {"name": "r²SCAN+U (U = 1.7 eV on Mn and 2.5 eV on Fe), with Löwdin's projections of the states", "program": "our DFT code", "known_error": "In our tests on eleven compounds of Cr to Ni, VASP's U, which acts on other orbitals than our DFT code's, gave the d states 1 to 9 points more of the valence edge, in one made the lowest empty state another band's, and moved the d states' centre up by up to 0.4 eV and the anion's p down by up to 0.6 in the five where those were compared, while another choice of orbitals often changes a share by 10 to 60% of itself."}, "notes": ["Our DFT code projects the states on free atoms' orbitals, made orthogonal by Löwdin's method, and our own script averages over energy, so counts and shares are approximate.", "A shell's centre is the mean energy of the middle 80% of its filled states, over all its element's atoms, and its marks are the means around their 10% and 90% points. Its count includes its share of the bonds, so a formally empty shell has one too.", "What a shell has below the lowest energy that is counted, as in the 2s bands of N, O and F, is left out, so its count can be short.", "Energies are from the valence-band top, and states are counted down to −12 eV. A shell may have gaps between its marks, so its centre is a mean and needn't be a level. Weight in a distant band can pull a mark far out, and the centre too.", "The U lowers the filled states of the shell that it acts on and raises the empty ones, so these figures depend on its size.", "The shares of the highest filled and the lowest empty state are means over any states that are degenerate with them. Those within 0.3 eV can differ, since a flatter band nearby can outweigh that state.", "The rest of the states lies in shells that aren't named, such as most elements' outer s, or in no orbital, as between the atoms. Most metals' empty p shells aren't projected on, so their neighbours' counts and shares take in part of that weight.", "The remaining notes are on the crystal's structure and ground state.", "In our tests on oxides, the gap in r²SCAN with a U missed measured ones by 0.5 eV on average, and was about as often too wide as too narrow.", "r²SCAN+U can choose the wrong magnetic order, or give one to a crystal that really has none."], "values": {"filled_shells": {"Mn 3d": {"electrons_per_atom": 5.2, "centre_eV": -1.84, "lower_mark_eV": -4.6, "upper_mark_eV": -0.1}, "Fe 3d": {"electrons_per_atom": 5.6, "centre_eV": -6.67, "lower_mark_eV": -8.6, "upper_mark_eV": -2.8}, "P 3p": {"electrons_per_atom": 1.0, "centre_eV": -6.05, "lower_mark_eV": -7.8, "upper_mark_eV": -3.4}, "O 2p": {"electrons_per_atom": 5.1, "centre_eV": -3.83, "lower_mark_eV": -7.6, "upper_mark_eV": -1.5}}, "shares_within_0.3_eV_of_the_valence_band_top_percent": {"Mn 3d": 53, "O 2p": 40, "Fe 3d": 2, "P 3p": 1, "the rest": 4}, "shares_within_0.3_eV_of_the_conduction_band_bottom_percent": {"Fe 3d": 89, "O 2p": 8, "P 3p": 1, "the rest": 1}, "shares_of_the_highest_filled_state_percent": {"Mn 3d": 51, "O 2p": 43, "Fe 3d": 2, "P 3p": 1, "the rest": 4}, "shares_of_the_lowest_empty_state_percent": {"Fe 3d": 91, "O 2p": 6, "P 3p": 1, "the rest": 2}}, "structure": {"cell": {"a": 12.009, "b": 12.541, "c": 6.404, "beta": 114.04}, "sites": [["Na", "4a", 0, 0, 0], ["Mn", "4e", 0, 0.2402, 0.25], ["Fe", "8f", 0.2186, 0.3484, 0.1262], ["P", "4e", 0, 0.7848, 0.25], ["P", "8f", 0.2442, 0.391, 0.6305], ["O", "8f", 0.0469, 0.2852, 0.9674], ["O", "8f", 0.1004, 0.1403, 0.7442], ["O", "8f", 0.1203, 0.1035, 0.3151], ["O", "8f", 0.1732, 0.3356, 0.3965], ["O", "8f", 0.1913, 0.4977, 0.1247], ["O", "8f", 0.2255, 0.322, 0.8168]], "relaxed_in": "r²SCAN+U (U = 1.7 eV on Mn and 2.5 eV on Fe)", "starting_structure": "a calculated one from the Open Quantum Materials Database"}, "ground_state": {"method": "r²SCAN+U", "program": "our DFT code", "energy_above_hull_meV_per_atom": 0, "magnetic_order": "antiferromagnetic"}, "run_times": {"this_property": ["Our DFT code, r²SCAN+U single point with density of states (76 atoms, 3×3×3 k-mesh, 245-point k-mesh for the density of states, spin-polarised): 11 min on 16 vCPUs (AMD EPYC)."]}}